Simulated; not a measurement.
{"step": "C2H4* → CH2CH* + H*", "face": "Ru(10-15)", "about": "Part of a network of reactions for the thermal atomic layer deposition of Ru on itself. The slab was cut from the crystal at rev-vdW-DF2's lattice (a = 2.711, c = 4.276 Å), and is 7.2 Å thick, with its lowest 50% of atoms held. It has narrow (0001) terraces, between steps of both close-packed sorts. In rev-vdW-DF2's tests of this slab with Cl, CO and an adatom, a finer k-mesh than the energies' moved an energy of adsorption by up to 0.01 eV (0.6%), a wider cell (where the site was the same) by 0.01 eV (0.6%), and more held layers by 0.13 eV (7.0%), where the percentages are of those energies' mean size.", "method": "Plane-wave PAW DFT in our DFT code. rev-vdW-DF2 made the structures and vibrations, from starts that learned potentials proposed, and r²SCAN+rVV10, optB88-vdW and RPBE are single points on those structures. optB88-vdW is close kin to rev-vdW-DF2, so their agreement shows little, and RPBE has no dispersion, so it binds large fragments too weakly. A star marks what is adsorbed. Each fragment is alone in its cell on a clean face, where a film that grows is crowded and rough. Energies are electronic, with no zero-point energy unless they say so. The slab is Ru80, with its lowest 40 atoms held, in a cell of 1.35 nm² by 22.5 Å, with a dipole correction. Its k-mesh is 2×2 shifted for structures and 3×3 for energies, which are extrapolated from a Gaussian smearing of 0.2 eV. Each energy had a search for lower electronic states. rev-vdW-DF2's also tested for a magnet, and the other methods have spin only where it found one. Wavenumbers are with the slab held still, so by the reduced mass the stretch of a bond to one of its atoms is too low, by up to about half where that atom is much the lighter. Reactants and products are each at their lowest found, and apart, from runs that aren't among those timed here. Free molecules and solids were relaxed in rev-vdW-DF2 too, in cells and meshes of their own, and each method has one cutoff for them and the slab. Atoms count as bonded within 1.22 times the sum of their covalent radii plus 0.1 Å, and hollows of different stacking aren't told apart.", "search": "The learned potential PET-MAD began 18 scans and 40 guesses with the bonds half made, and refined the lowest, which it also tried at 24 other places. Another learned potential climbed from 32 copies of the lowest tops. DFT tried 3 of the lowest paths, and a lower one may exist. Moves between sites and conformers are taken to be faster than the step. One calculator jumped between all these structures, which is the likely cause of any warning on its trajectory's energy.", "known_errors": ["Against 15 barriers of small molecules on Ru, Rh, Ir and NiAl, derived from measurements (three are those of functionals that match molecular beams, one of them RPBE), the mean absolute error was 0.41 eV (46% of the mean size) in rev-vdW-DF2, 0.50 (55%) in r²SCAN+rVV10, 0.35 (39%) in optB88-vdW and 0.16 (18%) in RPBE. On average rev-vdW-DF2 put the 7 from the gas 0.56 eV (77%) too low, the 5 splittings on the surface 0.29 eV (31%) too low and the 3 recombinations 0.28 eV (22%) too high. In rev-vdW-DF2, 29 differences between them of over 0.2 eV (0.87 on average) were 58% off, and 86% had the right sign. So rev-vdW-DF2 missed our pass mark (0.2 eV and 25%, with differences under 50% off and 85% right in sign). RPBE met it. Trends between faces are barely tested. No measured case had a halogen, a precursor or a large ligand, or was on Mo or a silicide.", "A random 162 steps were searched again on PET-MAD alone, about three times as hard and from another seed. In rev-vdW-DF2 its top was over 0.1 eV lower (about 14% of a typical barrier) in 24, and that much higher in 11. Only 10 of the lower ones were converged saddles that lead to the products, and those were at most 0.5 eV lower.", "As a test of the program alone, VASP made r²SCAN+rVV10 single points on the same structures for 1099 steps of smaller fragments without spin. Its barriers differed from our DFT code's by a mean 0.004 eV (0.6% of their mean size), and by at most 0.03."], "outcome": "The top is a saddle that was converged on DFT's forces, with a negative curvature along its mode. DFT relaxations from its two sides gave the structures before and after it. Those could stop at 0.05 eV/Å, so either may be a shelf and no true minimum.", "top_above_the_reactants_eV": {"rev-vdW-DF2": 0.51, "r²SCAN+rVV10": 0.53, "optB88-vdW": 0.54, "RPBE": 0.54, "range": "0.03 eV, 6% of their mean size (0.03 eV without RPBE)"}, "top_above_the_free_molecule_eV": {"rev-vdW-DF2": -1.26, "r²SCAN+rVV10": -1.49, "optB88-vdW": -1.17, "RPBE": -0.55, "range": "0.94 eV, 84% of their mean size (0.32 eV without RPBE)", "signs": "agree"}, "reaction_energy_eV": {"rev-vdW-DF2": -0.07, "r²SCAN+rVV10": -0.17, "optB88-vdW": 0.12, "RPBE": 0.31, "range": "0.48 eV, 287% of their mean size (0.29 eV without RPBE)", "signs": "differ"}, "rates": {"about": "By transition-state theory, at kT/h over the highest in free energy of the top and the two sides, with no tunnelling, diffusion or count of equivalent paths. Where two fragments meet, a constant is per site, and is to be multiplied by both coverages. The adsorbate's atoms vibrate harmonically on a rigid slab, with imaginary modes and those under 50 cm⁻¹ raised to that, which understates the entropy of what is loosely bound.", "°C": [200, 300, 400], "forward": {"rev-vdW-DF2_zero_point_change_to_the_top_eV": -0.14, "rev-vdW-DF2_prefactor_over_the_top_at_300_°C_per_s": "7.4e+12", "log10_rate_constant_per_s": {"rev-vdW-DF2": [8.8, 9.6, 10.1], "r²SCAN+rVV10": [8.6, 9.4, 10.0], "optB88-vdW": [8.5, 9.3, 9.9], "RPBE": [8.5, 9.3, 9.9], "range": [0.3, 0.3, 0.2], "range_without_RPBE": [0.3, 0.3, 0.2]}}, "backward": {"rev-vdW-DF2_zero_point_change_to_the_top_eV": 0.1, "rev-vdW-DF2_prefactor_over_the_top_at_300_°C_per_s": "3.0e+13", "log10_rate_constant_per_s": {"rev-vdW-DF2": [6.1, 7.4, 8.4], "r²SCAN+rVV10": [4.9, 6.4, 7.5], "optB88-vdW": [7.8, 8.9, 9.6], "RPBE": [9.8, 10.5, 11.0], "range": [4.9, 4.1, 3.5], "range_without_RPBE": [2.9, 2.5, 2.1]}}, "from_the_gas": {"about": "Of an ideal gas that is trapped at every collision, and then either leaves or takes this step, on 15 sites a nm².", "collisions_per_site_and_s_at_10_Pa": [15000.0, 14000.0, 13000.0], "log10_chance_per_collision": {"rev-vdW-DF2": [0.0, 0.0, 0.0], "r²SCAN+rVV10": [0.0, 0.0, 0.0], "optB88-vdW": [0.0, 0.0, 0.0], "RPBE": [0.0, 0.0, 0.0], "range": [0.0, 0.0, 0.0], "range_without_RPBE": [0.0, 0.0, 0.0]}}}, "in_rev-vdW-DF2": {"apart": {"C2H4*": "C to 1 Ru; C to 2 Ru", "CH2CH*": "C to 3 Ru; H to 1 Ru (×2); C to 2 Ru", "H*": "H to 2 Ru"}, "along_the_path": {"before": {"eV_against_the_top_on_the_structures_mesh": -0.51, "parting_C4–H5_Å": 1.14, "bonded": "C to 1 Ru; C to 2 Ru"}, "top": {"eV_against_the_top_on_the_structures_mesh": 0.0, "parting_C4–H5_Å": 1.68, "bonded": "C to 1 Ru; C to 2 Ru; H to 1 Ru"}, "after": {"eV_against_the_top_on_the_structures_mesh": -0.53, "parting_C4–H5_Å": 2.73, "bonded": "C to 1 Ru; C to 2 Ru; H to 2 Ru"}}, "at_the_top": {"bonds_to_the_slab_Å": {"C1–Ru(s)": [2.19], "C4–Ru(s)": [2.07, 2.2], "H5–Ru(s)": [1.67]}, "own_bonds_Å": {"C1–H2": 1.1, "C1–H3": 1.09, "C1–C4": 1.42, "C4–H6": 1.1}, "bader_charge_e": -0.35, "bader_charges_e": {"C1": -0.15, "H2": 0.04, "H3": 0.05, "C4": -0.27, "H5": -0.07, "H6": 0.06}, "work_function_eV": {"clean": 4.87, "with_it": 4.71}, "d_band_centre_of_the_bonded_atoms_when_clean_eV": -1.32, "largest_move_of_a_slab_atom_Å": 0.11, "wavenumbers_cm-1": "813i 75 198 241 358 435 514 634 825 883 936 1163 1212 1413 1789 2989 3015 3070", "structure_Å": "C1 0.00 0.00 1.88; H2 0.29 -0.70 2.68; H3 -1.07 0.04 1.66; C4 0.85 1.09 1.58; H5 0.08 2.58 1.53; H6 1.75 1.25 2.18; Ru(s) 0.89 -0.35 -0.09; Ru(s) 0.57 2.34 -0.05"}}, "notes": ["No barrier was sought between the gas and its adsorbed state."], "run_times": ["a search for a fragment's poses with the learned potential PET-MAD (86 atoms): 293 s on 16 vCPUs (Intel Xeon).", "a search for a step's saddles with the learned potential PET-MAD (86 atoms): 388 s on 16 vCPUs (AMD EPYC).", "rev-vdW-DF2 search for a saddle and its ends in our DFT code, with the learned potential PET-MAD choosing the steps (86 atoms): 1,209 s on 16 vCPUs (AMD EPYC).", "rev-vdW-DF2 relaxation of a slab in our DFT code (80 atoms): 45 s on 16 vCPUs (AMD EPYC).", "rev-vdW-DF2 single point on a slab in our DFT code, with a search for lower electronic states, 3 runs (80 to 86 atoms): 29 to 2,197 s each on 16 vCPUs (AMD EPYC, Intel Xeon).", "r²SCAN+rVV10 single point on a slab in our DFT code, with a search for lower electronic states, 2 runs (80 to 86 atoms): 156 to 312 s each on 16 vCPUs (AMD EPYC).", "optB88-vdW single point on a slab in our DFT code, with a search for lower electronic states, 2 runs (80 to 86 atoms): 54 to 346 s each on 16 vCPUs (AMD EPYC, Intel Xeon).", "RPBE single point on a slab in our DFT code, with a search for lower electronic states, 2 runs (80 to 86 atoms): 37 to 155 s each on 16 vCPUs (AMD EPYC, Intel Xeon).", "searches for saddles and their ends with a learned potential, and not DFT (86 atoms): 18 s on one shared H100.", "rev-vdW-DF2 force constants of an adsorbate by finite differences in our DFT code (86 atoms): 2,839 s on 16 vCPUs (Intel Xeon)."]}